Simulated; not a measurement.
{"material": "NbAl₃ on ZnSe(110)", "family": "metallic compounds on III–V and II–VI semiconductors", "design": {"semiconductor": "ZnSe", "face": "(110)", "contact": "NbAl3"}, "name": "NbAl₃ on ZnSe(110)", "semiconductor": "ZnSe", "semiconductor_face": "(110)", "contact": "NbAl3", "contact_structure": "D0₂₂", "contact_space_group": "I4/mmm", "spin": "none, so any magnetic order is left out", "terminating_element": null, "segregated_element": null, "method": "Periodic cells of alternating semiconductor and contact, each with two interfaces and its own orientation of the contact, which takes the strain. The learned potential PET-MAD chose each cell's endings and arrangement. Our DFT code then relaxed all but the semiconductor's middle in r²SCAN (PAW, 480 eV). A barrier joins r²SCAN's Fermi level to the bulk's HSE06 band edges through the electrostatic potential in that middle, with spin–orbit coupling in the valence edge. It and the interface energy are means of the cell's two interfaces. The interface energy is against the bulk semiconductor and the strained contact, whose strain energy is the learned potential's, at the chemical potentials given, which are in the middle of any range that is left free, and against the pure element for any added atoms. That with no reservoir has each cell at the potentials that favour it least, of those that the two crystals allow. A relaxation has settled once its forces are under 0.12 eV/Å and the next step promises under 0.03 eV, or once they are under 0.35 eV/Å and two steps have gained under 0.03 eV.", "check_against_measurements": {"summary": "This method failed its comparison with measurements on such contacts. Against 47 published barriers of cleanly laid contacts on III–V crystals, nearly all pure metals and two on an antimony-covered face, it was 0.30 eV off (root mean square), and 0.19 eV too low on average. The difference between two contacts on one crystal was 0.22 eV off, which is worse than the 0.17 eV of predicting none, though the difference between two semiconductors under one metal did beat that. These compounds, the ordered alloys and interface energies are unchecked. So these values are this method's, and aren't known to be a real contact's.", "properties": {}}, "notes": ["every interface is clean and at 0 K; the search lets the outer 3 to 4 Å of each crystal mix, which for a reactive metal can take up most or all of the contact, as that may be only 11 Å thick", "the search is short and can miss the lowest arrangement, and the barriers have no image lowering or band bending", "the k-mesh is shifted to leave out the zone's centre, so states at a band's very edge aren't sampled; a negative barrier means that the Fermi level lies in the band, and its size is rough", "VASP supplied the band edges' small steps from the k-mesh to the true extrema, and the spin–orbit shift", "the comparison with measurements above has no II–VI crystal; in a separate one, electron barriers on ZnS, ZnTe and CdTe were nearly 0.4 eV too low"], "caution": "Some of these results are doubtful; see the notes after them.", "electron_barrier_eV": 0.29, "hole_barrier_eV": 2.0, "hse06_band_gap_eV": 2.29, "interface_energy_J_per_m2": 0.95, "interface_energy_with_no_reservoir_J_per_m2": 1.9, "values_are": "means over the cells", "cells_without_a_result": 0, "barrier_standard_error_eV": 0.18, "barrier_standard_error_is": "from these cells' scatter", "chemical_potentials_against_the_elements_eV": {"Zn": -0.85, "Se": -0.85, "Nb": -0.96, "Al": -0.32}, "cells": [{"contact_face": "(001)", "contact_strains_percent": [4.5, -1.5], "area_angstrom2": 90.8, "formula": "Al65Nb18Se54Zn46", "electron_barrier_eV": 0.47, "hole_barrier_eV": 1.82, "interface_energy_J_per_m2": 0.98, "k_mesh": [4, 2, 1], "largest_force_eV_per_angstrom": 0.159, "relaxation_settled": true, "thickest_mixed_layer_angstrom": 0.0, "contact_atoms": 83, "contact_atoms_over_3.6_angstrom_from_the_semiconductors": 60, "structure_from_the_learned_potential": {"lattice_angstrom": [[8.015, 0.0, 0.0], [0.0, 11.334, 0.0], [3.964, -0.211, 42.001]], "species": ["Al", "Al", "Al", "Nb", "Al", "Nb", "Al", "Al", "Nb", "Nb", "Nb", "Nb", "Al", "Al", "Al", "Al", "Al", "Al", "Al", "Al", "Al", "Al", "Al", "Se", "Se", "Se", "Se", "Se", "Se", "Se", "Se", "Se", "Zn", "Zn", "Zn", "Zn", "Zn", "Zn", "Zn", "Zn", "Se", "Se", "Se", "Se", "Se", "Se", "Se", "Se", "Zn", "Zn", "Zn", "Zn", "Se", "Se", "Se", "Se", "Zn", "Zn", "Zn", "Zn", "Se", "Se", "Se", "Se", "Zn", "Zn", "Zn", "Zn", "Se", "Se", "Se", "Se", "Zn", "Zn", "Zn", "Zn", "Se", "Se", "Se", "Se", "Zn", "Zn", "Zn", "Zn", "Se", "Se", "Se", "Se", "Zn", "Zn", "Zn", "Zn", "Se", "Se", "Se", "Se", "Zn", "Zn", "Zn", "Zn", "Se", "Se", "Se", "Se", "Zn", "Zn", "Zn", "Zn", "Zn", "Zn", "Zn", "Se", "Zn", "Se", "Se", "Se", "Zn", "Zn", "Se", "Se", "Se", "Se", "Se", "Al", "Al", "Al", "Al", "Al", "Al", "Al", "Al", "Al", "Al", "Al", "Al", "Nb", "Nb", "Nb", "Nb", "Nb", "Nb", "Al", "Al", "Al", "Al", "Al", "Al", "Al", "Al", "Al", "Al", "Al", "Al", "Al", "Al", "Al", "Al", "Al", "Al", "Al", "Al", "Al", "Al", "Al", "Al", "Nb", "Nb", "Nb", "Nb", "Nb", "Nb", "Al", "Al", "Al", "Al", "Al", "Al", "Al", "Al", "Al", "Al", "Al", "Al"], "cartesian_positions_angstrom": [[0.006, 6.859, -16.896], [4.015, 3.098, -16.769], [0.008, 10.67, -16.772], [6.114, 8.774, -16.729], [0.007, 3.136, -16.74], [1.917, 8.772, -16.728], [4.015, 10.562, -16.732], [4.014, 7.0, -16.712], [5.992, 5.023, -16.601], [2.038, 5.023, -16.603], [2.02, 1.197, -16.555], [6.011, 1.197, -16.554], [0.007, 8.622, -14.69], [2.119, 7.043, -14.64], [5.897, 7.049, -14.636], [4.012, 5.019, -14.65], [0.002, 5.255, -14.628], [6.035, 3.141, -14.63], [1.983, 3.142, -14.629], [0.005, 1.147, -14.632], [5.905, 10.448, -14.606], [2.119, 10.451, -14.606], [4.012, 1.186, -14.591], [4.006, 6.862, -13.034], [0.004, 10.552, -12.996], [-0.002, 3.235, -13.003], [4.011, 10.633, -12.982], [4.004, 3.12, -12.981], [6.012, 1.508, -10.172], [1.997, 1.507, -10.173], [6.028, 7.192, -10.135], [1.982, 7.192, -10.135], [4.004, 0.341, -9.64], [8.011, 0.356, -9.596], [4.004, 6.064, -9.566], [8.011, 6.04, -9.524], [2.012, 2.784, -8.088], [6.004, 2.784, -8.088], [6.015, 8.476, -8.064], [2.003, 8.475, -8.064], [4.007, 9.9, -8.014], [4.007, 4.229, -8.012], [8.015, 9.901, -8.0], [8.014, 4.207, -7.991], [6.011, 7.084, -6.011], [6.011, 1.417, -6.011], [2.004, 7.084, -6.011], [2.004, 1.417, -6.011], [0.0, 0.0, -6.011], [0.0, 5.667, -6.011], [4.007, 0.0, -6.011], [4.007, 5.667, -6.011], [0.0, 9.918, -4.007], [0.0, 4.25, -4.007], [4.007, 9.918, -4.007], [4.007, 4.25, -4.007], [2.004, 2.834, -4.007], [2.004, 8.501, -4.007], [6.011, 2.834, -4.007], [6.011, 8.501, -4.007], [2.004, 1.417, -2.004], [2.004, 7.084, -2.004], [6.011, 1.417, -2.004], [6.011, 7.084, -2.004], [4.007, 5.667, -2.004], [4.007, 0.0, -2.004], [0.0, 5.667, -2.004], [0.0, 0.0, -2.004], [4.007, 4.25, 0.0], [4.007, 9.918, 0.0], [0.0, 4.25, 0.0], [0.0, 9.918, 0.0], [6.011, 8.501, 0.0], [6.011, 2.834, 0.0], [2.004, 8.501, 0.0], [2.004, 2.834, 0.0], [6.011, 7.084, 2.004], [6.011, 1.417, 2.004], [2.004, 7.084, 2.004], [2.004, 1.417, 2.004], [0.0, 0.0, 2.004], [0.0, 5.667, 2.004], [4.007, 0.0, 2.004], [4.007, 5.667, 2.004], [0.0, 9.918, 4.007], [0.0, 4.25, 4.007], [4.007, 9.918, 4.007], [4.007, 4.25, 4.007], [2.004, 2.834, 4.007], [2.004, 8.501, 4.007], [6.011, 2.834, 4.007], [6.011, 8.501, 4.007], [2.004, 1.417, 6.011], [2.004, 7.084, 6.011], [6.011, 1.417, 6.011], [6.011, 7.084, 6.011], [4.007, 5.667, 6.011], [4.007, 0.0, 6.011], [0.0, 5.667, 6.011], [0.0, 0.0, 6.011], [4.014, 4.167, 7.979], [8.017, 4.205, 8.034], [8.01, 9.924, 8.029], [4.013, 9.968, 8.053], [2.029, 8.585, 7.912], [5.988, 8.532, 7.997], [2.014, 2.705, 8.121], [5.996, 2.686, 8.138], [4.146, 5.989, 9.455], [7.916, 6.042, 9.529], [7.989, 0.364, 9.68], [2.074, 7.148, 9.959], [3.95, 11.358, 10.15], [6.003, 7.282, 10.132], [1.99, 1.49, 10.208], [5.952, 1.441, 10.223], [3.104, 8.997, 11.192], [4.045, 10.533, 12.742], [8.024, 10.447, 13.05], [3.971, 2.936, 13.097], [7.986, 2.908, 13.113], [3.971, 6.694, 13.119], [7.995, 6.667, 13.134], [5.914, 10.459, 14.584], [2.058, 10.458, 14.614], [3.975, 0.937, 14.668], [3.985, 8.662, 14.716], [5.976, 2.888, 14.751], [1.976, 2.89, 14.762], [5.98, 6.693, 14.785], [7.992, 0.986, 14.796], [1.978, 6.69, 14.794], [7.99, 8.599, 14.812], [3.976, 4.782, 14.83], [7.987, 4.78, 14.832], [5.984, 0.995, 16.679], [1.967, 1.006, 16.699], [5.973, 4.784, 16.703], [6.0, 8.585, 16.698], [1.986, 4.784, 16.71], [1.96, 8.581, 16.709], [3.979, 2.864, 16.895], [7.989, 10.465, 16.898], [3.98, 6.716, 16.897], [3.977, 10.459, 16.907], [7.983, 2.889, 16.935], [7.986, 6.676, 16.944], [1.968, 10.463, 18.929], [1.977, 6.678, 18.932], [1.974, 2.889, 18.936], [5.981, 10.464, 18.924], [5.974, 6.679, 18.929], [5.975, 2.887, 18.933], [3.975, 1.008, 18.942], [3.976, 8.572, 18.94], [3.977, 4.783, 18.942], [7.984, 1.009, 18.953], [7.984, 8.573, 18.944], [7.983, 4.78, 18.956], [1.969, 1.012, 21.075], [1.972, 8.571, 21.044], [1.969, 4.779, 21.062], [5.98, 1.011, 21.073], [5.977, 8.571, 21.043], [5.981, 4.779, 21.061], [7.982, 2.894, 21.068], [7.982, 10.464, 21.046], [7.982, 6.674, 21.038], [3.976, 2.892, 21.057], [3.976, 10.472, 21.032], [3.976, 6.667, 21.031], [7.979, 0.986, 23.2], [7.98, 8.564, 23.156], [7.979, 4.803, 23.191], [3.972, 1.018, 23.183], [3.971, 8.578, 23.13], [3.972, 4.758, 23.151], [1.961, 2.896, 23.211], [1.973, 10.452, 23.177], [1.965, 6.68, 23.152], [5.985, 2.895, 23.209], [5.973, 10.451, 23.177], [5.981, 6.68, 23.152]]}, "structure_relaxed_in_r2scan": {"lattice_angstrom": [[8.015, 0.0, 0.0], [0.0, 11.334, 0.0], [3.952, -0.235, 41.985]], "species": ["Al", "Al", "Al", "Nb", "Al", "Nb", "Al", "Al", "Nb", "Nb", "Nb", "Nb", "Al", "Al", "Al", "Al", "Al", "Al", "Al", "Al", "Al", "Al", "Al", "Se", "Se", "Se", "Se", "Se", "Se", "Se", "Se", "Se", "Zn", "Zn", "Zn", "Zn", "Zn", "Zn", "Zn", "Zn", "Se", "Se", "Se", "Se", "Se", "Se", "Se", "Se", "Zn", "Zn", "Zn", "Zn", "Se", "Se", "Se", "Se", "Zn", "Zn", "Zn", "Zn", "Se", "Se", "Se", "Se", "Zn", "Zn", "Zn", "Zn", "Se", "Se", "Se", "Se", "Zn", "Zn", "Zn", "Zn", "Se", "Se", "Se", "Se", "Zn", "Zn", "Zn", "Zn", "Se", "Se", "Se", "Se", "Zn", "Zn", "Zn", "Zn", "Se", "Se", "Se", "Se", "Zn", "Zn", "Zn", "Zn", "Se", "Se", "Se", "Se", "Zn", "Zn", "Zn", "Zn", "Zn", "Zn", "Zn", "Se", "Zn", "Se", "Se", "Se", "Zn", "Zn", "Se", "Se", "Se", "Se", "Se", "Al", "Al", "Al", "Al", "Al", "Al", "Al", "Al", "Al", "Al", "Al", "Al", "Nb", "Nb", "Nb", "Nb", "Nb", "Nb", "Al", "Al", "Al", "Al", "Al", "Al", "Al", "Al", "Al", "Al", "Al", "Al", "Al", "Al", "Al", "Al", "Al", "Al", "Al", "Al", "Al", "Al", "Al", "Al", "Nb", "Nb", "Nb", "Nb", "Nb", "Nb", "Al", "Al", "Al", "Al", "Al", "Al", "Al", "Al", "Al", "Al", "Al", "Al"], "cartesian_positions_angstrom": [[0.013, 6.873, -16.951], [4.02, 3.11, -16.784], [0.013, 10.67, -16.778], [6.126, 8.779, -16.752], [0.013, 3.165, -16.754], [1.915, 8.779, -16.752], [4.02, 10.568, -16.743], [4.02, 7.015, -16.722], [5.987, 5.043, -16.64], [2.053, 5.042, -16.64], [2.005, 1.207, -16.577], [6.035, 1.207, -16.577], [0.012, 8.615, -14.687], [2.16, 7.066, -14.661], [5.879, 7.066, -14.661], [4.02, 5.02, -14.665], [0.013, 5.332, -14.61], [6.058, 3.158, -14.656], [1.982, 3.158, -14.656], [0.013, 1.144, -14.642], [5.904, 10.455, -14.64], [2.136, 10.455, -14.64], [4.02, 1.21, -14.619], [4.02, 6.854, -13.042], [0.012, 10.542, -12.984], [0.012, 3.31, -12.991], [4.02, 10.676, -12.993], [4.02, 3.133, -12.984], [6.015, 1.499, -10.16], [2.0, 1.499, -10.16], [6.037, 7.181, -10.132], [1.98, 7.181, -10.132], [4.008, 0.324, -9.646], [8.015, 0.34, -9.598], [4.008, 6.058, -9.57], [8.015, 6.032, -9.5], [2.014, 2.779, -8.091], [6.001, 2.779, -8.091], [6.013, 8.469, -8.071], [2.002, 8.469, -8.071], [4.008, 9.894, -8.008], [4.008, 4.227, -8.009], [8.015, 9.894, -7.993], [8.015, 4.197, -7.979], [6.011, 7.084, -6.011], [6.011, 1.417, -6.011], [2.004, 7.084, -6.011], [2.004, 1.417, -6.011], [0.0, 0.0, -6.011], [0.0, 5.667, -6.011], [4.007, 0.0, -6.011], [4.007, 5.667, -6.011], [0.0, 9.918, -4.007], [0.0, 4.25, -4.007], [4.007, 9.918, -4.007], [4.007, 4.25, -4.007], [2.004, 2.834, -4.007], [2.004, 8.501, -4.007], [6.011, 2.834, -4.007], [6.011, 8.501, -4.007], [2.004, 1.417, -2.004], [2.004, 7.084, -2.004], [6.011, 1.417, -2.004], [6.011, 7.084, -2.004], [4.007, 5.667, -2.004], [4.007, 0.0, -2.004], [0.0, 5.667, -2.004], [0.0, 0.0, -2.004], [4.007, 4.25, 0.0], [4.007, 9.918, 0.0], [0.0, 4.25, 0.0], [0.0, 9.918, 0.0], [6.011, 8.501, 0.0], [6.011, 2.834, 0.0], [2.004, 8.501, 0.0], [2.004, 2.834, 0.0], [6.011, 7.084, 2.004], [6.011, 1.417, 2.004], [2.004, 7.084, 2.004], [2.004, 1.417, 2.004], [0.0, 0.0, 2.004], [0.0, 5.667, 2.004], [4.007, 0.0, 2.004], [4.007, 5.667, 2.004], [0.0, 9.918, 4.007], [0.0, 4.25, 4.007], [4.007, 9.918, 4.007], [4.007, 4.25, 4.007], [2.004, 2.834, 4.007], [2.004, 8.501, 4.007], [6.011, 2.834, 4.007], [6.011, 8.501, 4.007], [2.004, 1.417, 6.011], [2.004, 7.084, 6.011], [6.011, 1.417, 6.011], [6.011, 7.084, 6.011], [4.007, 5.667, 6.011], [4.007, 0.0, 6.011], [0.0, 5.667, 6.011], [0.0, 0.0, 6.011], [4.014, 4.193, 7.99], [8.026, 4.208, 8.023], [8.015, 9.928, 8.017], [4.023, 10.005, 8.069], [2.06, 8.609, 7.925], [5.974, 8.556, 7.998], [2.025, 2.705, 8.139], [5.993, 2.7, 8.142], [4.135, 6.028, 9.471], [7.943, 6.054, 9.513], [7.992, 0.38, 9.678], [2.071, 7.198, 9.99], [3.977, 11.292, 10.338], [6.027, 7.287, 10.111], [2.007, 1.473, 10.195], [5.953, 1.45, 10.202], [3.002, 9.022, 11.393], [4.016, 10.505, 12.865], [7.991, 10.42, 12.993], [3.961, 2.949, 13.04], [7.974, 2.917, 13.073], [4.001, 6.573, 13.069], [8.006, 6.616, 13.099], [5.902, 10.425, 14.543], [2.035, 10.438, 14.549], [3.941, 0.946, 14.6], [3.974, 8.612, 14.607], [5.959, 2.878, 14.736], [1.96, 2.883, 14.752], [5.972, 6.656, 14.777], [7.97, 0.975, 14.737], [1.974, 6.655, 14.78], [7.982, 8.567, 14.762], [3.965, 4.748, 14.764], [7.974, 4.759, 14.852], [5.972, 0.984, 16.668], [1.936, 0.998, 16.695], [5.884, 4.76, 16.706], [6.0, 8.546, 16.698], [2.046, 4.765, 16.712], [1.94, 8.55, 16.693], [3.96, 2.824, 16.847], [7.973, 10.442, 16.82], [3.97, 6.713, 16.849], [3.962, 10.433, 16.79], [7.966, 2.904, 16.888], [7.975, 6.624, 16.908], [1.958, 10.442, 18.863], [1.971, 6.665, 18.884], [1.963, 2.87, 18.886], [5.97, 10.444, 18.861], [5.961, 6.664, 18.881], [5.962, 2.868, 18.883], [3.961, 0.978, 18.903], [3.966, 8.57, 18.902], [3.964, 4.761, 18.926], [7.974, 0.994, 18.906], [7.972, 8.557, 18.906], [7.971, 4.757, 18.925], [1.958, 0.994, 21.038], [1.961, 8.561, 21.023], [1.958, 4.76, 21.028], [5.97, 0.993, 21.037], [5.968, 8.559, 21.022], [5.971, 4.761, 21.028], [7.97, 2.871, 21.028], [7.971, 10.45, 21.01], [7.973, 6.656, 21.013], [3.965, 2.869, 21.036], [3.965, 10.458, 21.004], [3.964, 6.655, 21.005], [7.972, 0.972, 23.161], [7.972, 8.557, 23.135], [7.972, 4.784, 23.156], [3.965, 1.0, 23.151], [3.965, 8.574, 23.096], [3.965, 4.746, 23.124], [1.951, 2.884, 23.194], [1.961, 10.439, 23.168], [1.947, 6.666, 23.133], [5.979, 2.884, 23.195], [5.968, 10.438, 23.168], [5.983, 6.666, 23.133]]}}, {"contact_face": "(001)", "contact_strains_percent": [4.5, -1.5], "area_angstrom2": 90.8, "formula": "Al65Nb18Se54Zn45", "electron_barrier_eV": 0.11, "hole_barrier_eV": 2.18, "interface_energy_J_per_m2": 0.92, "rough_electron_barriers_at_the_semiconductors_upper_and_lower_faces_from_the_field_in_its_middle_eV": [-0.07, 0.3], "k_mesh": [6, 2, 1], "largest_force_eV_per_angstrom": 0.028, "relaxation_settled": true, "thickest_mixed_layer_angstrom": 0.0, "contact_atoms": 83, "contact_atoms_over_3.6_angstrom_from_the_semiconductors": 60, "structure_from_the_learned_potential": {"lattice_angstrom": [[0.0, 5.667, 0.0], [-16.029, 0.0, 0.0], [-6.684, -0.498, 42.361]], "species": ["Al", "Al", "Al", "Al", "Al", "Al", "Nb", "Nb", "Nb", "Nb", "Nb", "Nb", "Al", "Al", "Al", "Al", "Al", "Al", "Al", "Al", "Al", "Al", "Al", "Se", "Se", "Se", "Se", "Se", "Se", "Se", "Se", "Se", "Zn", "Zn", "Zn", "Zn", "Zn", "Zn", "Zn", "Zn", "Se", "Se", "Se", "Se", "Se", "Se", "Se", "Se", "Zn", "Zn", "Zn", "Zn", "Se", "Se", "Se", "Se", "Zn", "Zn", "Zn", "Zn", "Se", "Se", "Se", "Se", "Zn", "Zn", "Zn", "Zn", "Se", "Se", "Se", "Se", "Zn", "Zn", "Zn", "Zn", "Se", "Se", "Se", "Se", "Zn", "Zn", "Zn", "Zn", "Se", "Se", "Se", "Se", "Zn", "Zn", "Zn", "Zn", "Se", "Se", "Se", "Se", "Zn", "Zn", "Zn", "Zn", "Se", "Se", "Se", "Se", "Zn", "Zn", "Zn", "Zn", "Zn", "Zn", "Zn", "Zn", "Se", "Se", "Se", "Se", "Zn", "Se", "Se", "Se", "Se", "Se", "Al", "Al", "Al", "Al", "Al", "Al", "Al", "Al", "Al", "Al", "Al", "Al", "Nb", "Nb", "Nb", "Nb", "Nb", "Nb", "Al", "Al", "Al", "Al", "Al", "Al", "Al", "Al", "Al", "Al", "Al", "Al", "Al", "Al", "Al", "Al", "Al", "Al", "Nb", "Nb", "Nb", "Nb", "Nb", "Nb", "Al", "Al", "Al", "Al", "Al", "Al", "Al", "Al", "Al", "Al", "Al", "Al", "Al", "Al", "Al", "Al", "Al", "Al"], "cartesian_positions_angstrom": [[-10.017, 2.436, -17.288], [-2.009, 5.28, -17.239], [-15.378, 2.455, -17.242], [-4.729, 2.371, -17.185], [-12.655, 5.285, -17.203], [-7.306, 5.327, -17.138], [-7.379, 2.495, -17.131], [-4.643, 5.191, -17.119], [-9.992, 5.262, -17.076], [-2.03, 2.444, -17.036], [-12.694, 2.443, -17.033], [-15.347, 5.29, -17.015], [-11.301, 3.834, -15.103], [-0.685, 3.873, -15.107], [-0.74, 1.057, -15.101], [-8.492, 1.009, -15.086], [-14.008, 3.874, -15.105], [-13.992, 1.042, -15.096], [-11.172, 1.087, -15.071], [-3.372, 3.866, -15.063], [-3.606, 0.985, -15.051], [-6.041, 3.853, -15.031], [-8.732, 3.728, -15.051], [-4.624, 2.534, -13.427], [-1.98, 5.322, -13.433], [-15.343, 2.457, -13.444], [-12.581, 5.312, -13.443], [-7.525, 5.096, -13.402], [-2.011, 1.537, -10.162], [-10.031, 1.496, -10.166], [-6.026, 1.517, -10.152], [-14.031, 1.504, -10.141], [-8.022, 0.363, -9.57], [-4.017, 0.404, -9.55], [-12.031, 0.366, -9.547], [-0.019, 0.398, -9.537], [-10.018, 2.782, -8.087], [-2.01, 2.804, -8.073], [-6.016, 2.795, -8.077], [-14.029, 2.796, -8.071], [-4.013, 4.234, -8.008], [-16.034, 4.228, -8.002], [-8.021, 4.219, -8.004], [-12.024, 4.213, -7.997], [-14.025, 1.417, -6.011], [-10.018, 1.417, -6.011], [-6.011, 1.417, -6.011], [-2.004, 1.417, -6.011], [-12.022, 0.0, -6.011], [-8.014, 0.0, -6.011], [-4.007, 0.0, -6.011], [0.0, 0.0, -6.011], [-12.022, 4.25, -4.007], [-8.014, 4.25, -4.007], [-4.007, 4.25, -4.007], [0.0, 4.25, -4.007], [-10.018, 2.834, -4.007], [-6.011, 2.834, -4.007], [-2.004, 2.834, -4.007], [-14.025, 2.834, -4.007], [-10.018, 1.417, -2.004], [-6.011, 1.417, -2.004], [-2.004, 1.417, -2.004], [-14.025, 1.417, -2.004], [-8.014, 0.0, -2.004], [-4.007, 0.0, -2.004], [0.0, 0.0, -2.004], [-12.022, 0.0, -2.004], [-8.014, 4.25, 0.0], [-4.007, 4.25, 0.0], [0.0, 4.25, 0.0], [-12.022, 4.25, 0.0], [-6.011, 2.834, 0.0], [-2.004, 2.834, 0.0], [-14.025, 2.834, 0.0], [-10.018, 2.834, 0.0], [-6.011, 1.417, 2.004], [-2.004, 1.417, 2.004], [-14.025, 1.417, 2.004], [-10.018, 1.417, 2.004], [-4.007, 0.0, 2.004], [0.0, 0.0, 2.004], [-12.022, 0.0, 2.004], [-8.014, 0.0, 2.004], [-4.007, 4.25, 4.007], [0.0, 4.25, 4.007], [-12.022, 4.25, 4.007], [-8.014, 4.25, 4.007], [-2.004, 2.834, 4.007], [-14.025, 2.834, 4.007], [-10.018, 2.834, 4.007], [-6.011, 2.834, 4.007], [-2.004, 1.417, 6.011], [-14.025, 1.417, 6.011], [-10.018, 1.417, 6.011], [-6.011, 1.417, 6.011], [0.0, 0.0, 6.011], [-12.022, 0.0, 6.011], [-8.014, 0.0, 6.011], [-4.007, 0.0, 6.011], [-12.022, 4.232, 8.005], [-0.003, 4.231, 8.004], [-4.031, 4.22, 8.03], [-7.994, 4.219, 8.03], [-10.019, 2.806, 8.027], [-2.005, 2.807, 8.026], [-14.026, 2.797, 8.059], [-6.012, 2.796, 8.062], [-12.041, 0.402, 9.531], [-16.013, 0.401, 9.53], [-3.932, 0.286, 9.657], [-8.094, 0.288, 9.655], [-10.02, 1.548, 10.105], [-2.006, 1.548, 10.103], [-14.028, 1.55, 10.161], [-6.013, 1.406, 10.257], [-6.024, 1.915, 12.733], [-8.717, 4.783, 12.996], [-3.321, 4.792, 13.0], [-14.035, 4.776, 13.074], [-0.63, 1.959, 13.104], [-11.411, 1.954, 13.101], [-4.719, 3.312, 14.578], [-7.312, 3.315, 14.582], [-4.724, 0.552, 14.609], [-7.311, 0.541, 14.607], [-10.02, 3.358, 14.736], [-2.011, 0.536, 14.74], [-2.013, 3.366, 14.741], [-10.024, 0.534, 14.738], [-12.7, 0.526, 14.765], [-15.364, 0.532, 14.768], [-15.36, 3.364, 14.771], [-12.703, 3.364, 14.77], [-3.354, 1.948, 16.622], [-8.673, 1.943, 16.618], [-6.013, 4.751, 16.639], [-0.681, 4.782, 16.652], [-11.345, 4.778, 16.648], [-14.028, 1.942, 16.675], [-3.372, 4.781, 16.807], [-8.66, 4.776, 16.803], [-6.016, 1.93, 16.849], [-0.683, 1.95, 16.888], [-11.348, 1.946, 16.886], [-14.03, 4.778, 16.908], [-15.37, 0.532, 18.892], [-12.688, 3.358, 18.89], [-4.683, 0.518, 18.864], [-2.018, 3.367, 18.877], [-10.009, 0.521, 18.872], [-7.346, 3.362, 18.862], [-15.369, 3.362, 18.893], [-12.688, 0.528, 18.89], [-4.683, 3.363, 18.863], [-2.019, 0.529, 18.876], [-10.01, 3.362, 18.874], [-7.346, 0.515, 18.863], [-3.347, 4.777, 20.981], [-0.678, 1.944, 20.983], [-8.68, 4.772, 20.976], [-6.017, 1.941, 20.982], [-14.026, 4.779, 20.97], [-11.353, 1.929, 20.97], [-0.672, 4.779, 20.991], [-14.029, 1.945, 21.002], [-6.016, 4.777, 20.99], [-3.35, 1.946, 20.986], [-11.355, 4.767, 20.994], [-8.688, 1.94, 20.986], [-2.005, 0.518, 23.09], [-15.349, 3.379, 23.101], [-7.358, 0.534, 23.098], [-4.678, 3.368, 23.102], [-12.696, 0.516, 23.107], [-10.033, 3.34, 23.105], [-2.004, 3.37, 23.094], [-15.352, 0.528, 23.097], [-7.358, 3.361, 23.101], [-4.678, 0.533, 23.102], [-12.692, 3.353, 23.099], [-10.032, 0.507, 23.101]]}, "structure_relaxed_in_r2scan": {"lattice_angstrom": [[0.0, 5.667, 0.0], [-16.029, 0.0, 0.0], [-6.674, -0.497, 42.349]], "species": ["Al", "Al", "Al", "Al", "Al", "Al", "Nb", "Nb", "Nb", "Nb", "Nb", "Nb", "Al", "Al", "Al", "Al", "Al", "Al", "Al", "Al", "Al", "Al", "Al", "Se", "Se", "Se", "Se", "Se", "Se", "Se", "Se", "Se", "Zn", "Zn", "Zn", "Zn", "Zn", "Zn", "Zn", "Zn", "Se", "Se", "Se", "Se", "Se", "Se", "Se", "Se", "Zn", "Zn", "Zn", "Zn", "Se", "Se", "Se", "Se", "Zn", "Zn", "Zn", "Zn", "Se", "Se", "Se", "Se", "Zn", "Zn", "Zn", "Zn", "Se", "Se", "Se", "Se", "Zn", "Zn", "Zn", "Zn", "Se", "Se", "Se", "Se", "Zn", "Zn", "Zn", "Zn", "Se", "Se", "Se", "Se", "Zn", "Zn", "Zn", "Zn", "Se", "Se", "Se", "Se", "Zn", "Zn", "Zn", "Zn", "Se", "Se", "Se", "Se", "Zn", "Zn", "Zn", "Zn", "Zn", "Zn", "Zn", "Zn", "Se", "Se", "Se", "Se", "Zn", "Se", "Se", "Se", "Se", "Se", "Al", "Al", "Al", "Al", "Al", "Al", "Al", "Al", "Al", "Al", "Al", "Al", "Nb", "Nb", "Nb", "Nb", "Nb", "Nb", "Al", "Al", "Al", "Al", "Al", "Al", "Al", "Al", "Al", "Al", "Al", "Al", "Al", "Al", "Al", "Al", "Al", "Al", "Nb", "Nb", "Nb", "Nb", "Nb", "Nb", "Al", "Al", "Al", "Al", "Al", "Al", "Al", "Al", "Al", "Al", "Al", "Al", "Al", "Al", "Al", "Al", "Al", "Al"], "cartesian_positions_angstrom": [[-10.032, 2.436, -17.303], [-2.008, 5.266, -17.256], [-15.38, 2.453, -17.249], [-4.736, 2.366, -17.198], [-12.661, 5.3, -17.196], [-7.308, 5.314, -17.141], [-7.404, 2.485, -17.121], [-4.646, 5.19, -17.122], [-9.991, 5.261, -17.078], [-2.041, 2.43, -17.049], [-12.699, 2.468, -17.044], [-15.349, 5.29, -17.03], [-11.317, 3.856, -15.1], [-0.69, 3.864, -15.126], [-0.749, 1.048, -15.111], [-8.472, 0.983, -15.068], [-14.022, 3.884, -15.116], [-14.001, 1.045, -15.106], [-11.181, 1.11, -15.075], [-3.372, 3.865, -15.089], [-3.629, 0.986, -15.076], [-6.043, 3.856, -15.043], [-8.729, 3.715, -15.054], [-4.609, 2.551, -13.438], [-1.961, 5.319, -13.435], [-15.347, 2.477, -13.433], [-12.56, 5.324, -13.415], [-7.546, 5.085, -13.389], [-2.006, 1.53, -10.151], [-10.021, 1.499, -10.187], [-6.021, 1.507, -10.149], [-14.02, 1.501, -10.132], [-8.02, 0.349, -9.589], [-4.01, 0.389, -9.548], [-12.012, 0.358, -9.56], [-0.011, 0.39, -9.534], [-10.013, 2.771, -8.107], [-2.011, 2.801, -8.08], [-6.02, 2.789, -8.089], [-14.022, 2.797, -8.079], [-4.014, 4.227, -7.995], [-16.03, 4.223, -7.991], [-8.023, 4.218, -7.998], [-12.013, 4.213, -7.992], [-14.025, 1.417, -6.011], [-10.018, 1.417, -6.011], [-6.011, 1.417, -6.011], [-2.004, 1.417, -6.011], [-12.022, 0.0, -6.011], [-8.014, 0.0, -6.011], [-4.007, 0.0, -6.011], [0.0, 0.0, -6.011], [-12.022, 4.25, -4.007], [-8.014, 4.25, -4.007], [-4.007, 4.25, -4.007], [0.0, 4.25, -4.007], [-10.018, 2.834, -4.007], [-6.011, 2.834, -4.007], [-2.004, 2.834, -4.007], [-14.025, 2.834, -4.007], [-10.018, 1.417, -2.004], [-6.011, 1.417, -2.004], [-2.004, 1.417, -2.004], [-14.025, 1.417, -2.004], [-8.014, 0.0, -2.004], [-4.007, 0.0, -2.004], [0.0, 0.0, -2.004], [-12.022, 0.0, -2.004], [-8.014, 4.25, 0.0], [-4.007, 4.25, 0.0], [0.0, 4.25, 0.0], [-12.022, 4.25, 0.0], [-6.011, 2.834, 0.0], [-2.004, 2.834, 0.0], [-14.025, 2.834, 0.0], [-10.018, 2.834, 0.0], [-6.011, 1.417, 2.004], [-2.004, 1.417, 2.004], [-14.025, 1.417, 2.004], [-10.018, 1.417, 2.004], [-4.007, 0.0, 2.004], [0.0, 0.0, 2.004], [-12.022, 0.0, 2.004], [-8.014, 0.0, 2.004], [-4.007, 4.25, 4.007], [0.0, 4.25, 4.007], [-12.022, 4.25, 4.007], [-8.014, 4.25, 4.007], [-2.004, 2.834, 4.007], [-14.025, 2.834, 4.007], [-10.018, 2.834, 4.007], [-6.011, 2.834, 4.007], [-2.004, 1.417, 6.011], [-14.025, 1.417, 6.011], [-10.018, 1.417, 6.011], [-6.011, 1.417, 6.011], [0.0, 0.0, 6.011], [-12.022, 0.0, 6.011], [-8.014, 0.0, 6.011], [-4.007, 0.0, 6.011], [-12.016, 4.225, 7.99], [-0.006, 4.225, 7.99], [-4.036, 4.221, 8.02], [-7.986, 4.22, 8.019], [-10.0, 2.808, 8.043], [-2.023, 2.808, 8.043], [-14.026, 2.803, 8.068], [-6.01, 2.76, 8.132], [-12.028, 0.392, 9.527], [-16.023, 0.392, 9.528], [-3.975, 0.272, 9.694], [-8.047, 0.275, 9.688], [-10.008, 1.526, 10.084], [-2.014, 1.526, 10.084], [-14.026, 1.532, 10.138], [-6.012, 1.43, 10.29], [-6.016, 1.924, 12.875], [-8.853, 4.781, 12.967], [-3.179, 4.78, 12.964], [-14.03, 4.77, 13.096], [-0.56, 1.96, 13.105], [-11.467, 1.959, 13.108], [-4.707, 3.314, 14.528], [-7.322, 3.315, 14.531], [-4.709, 0.54, 14.542], [-7.318, 0.538, 14.544], [-10.023, 3.356, 14.732], [-2.006, 0.531, 14.726], [-2.006, 3.354, 14.733], [-10.023, 0.531, 14.725], [-12.7, 0.525, 14.798], [-15.36, 0.524, 14.797], [-15.359, 3.36, 14.804], [-12.7, 3.36, 14.807], [-3.332, 1.935, 16.646], [-8.7, 1.936, 16.647], [-6.018, 4.757, 16.669], [-0.681, 4.777, 16.683], [-11.347, 4.778, 16.682], [-14.028, 1.936, 16.715], [-3.376, 4.769, 16.747], [-8.655, 4.77, 16.752], [-6.014, 1.929, 16.726], [-0.689, 1.941, 16.884], [-11.342, 1.942, 16.891], [-14.032, 4.772, 16.925], [-15.379, 0.526, 18.892], [-12.682, 3.351, 18.897], [-4.698, 0.518, 18.797], [-2.033, 3.356, 18.848], [-9.996, 0.518, 18.849], [-7.332, 3.35, 18.805], [-15.378, 3.349, 18.89], [-12.682, 0.522, 18.896], [-4.699, 3.351, 18.798], [-2.033, 0.523, 18.847], [-9.996, 3.355, 18.85], [-7.332, 0.519, 18.804], [-3.346, 4.774, 20.982], [-0.677, 1.934, 20.988], [-8.679, 4.766, 20.97], [-6.016, 1.944, 20.971], [-14.033, 4.77, 20.98], [-11.352, 1.929, 20.979], [-0.677, 4.768, 20.985], [-14.027, 1.936, 21.017], [-6.012, 4.776, 20.94], [-3.354, 1.941, 20.946], [-11.351, 4.763, 20.997], [-8.681, 1.934, 20.956], [-2.013, 0.516, 23.09], [-15.35, 3.367, 23.1], [-7.349, 0.532, 23.092], [-4.681, 3.365, 23.092], [-12.694, 0.508, 23.127], [-10.028, 3.335, 23.1], [-2.012, 3.373, 23.087], [-15.355, 0.516, 23.096], [-7.35, 3.352, 23.084], [-4.682, 0.542, 23.095], [-12.692, 3.345, 23.118], [-10.028, 0.501, 23.093]]}}], "notes_on_the_results": {"notes": ["in cells 1 and 2 the two interfaces together are rich in the semiconductor's anions, as the search could choose among a face's endings and add atoms; a real contact with fewer to draw on could have another barrier", "at electron barriers under 0.22 eV the Fermi level is inside r²SCAN's own conduction band, whose electrons may hold the barrier up", "the search could add or remove atoms at the chemical potentials given, as if from a reservoir, and the interface energy includes what that gained; had the two crystals been their only source, with pure elements left over, the same cells would give 1.90 J/m², or less if those elements reacted in turn", "the calculated gap is 0.2 to 0.4 eV narrower than the measured one"]}, "run_times": ["structure search with the learned potential PET-MAD, 5 runs (93 to 195 atoms): 306 to 911 s each on 16 vCPUs (AMD EPYC, Intel Xeon).", "r²SCAN relaxation in our DFT code, 2 runs (182 to 183 atoms): 453 to 522 s each on 16 vCPUs (AMD EPYC).", "r²SCAN single point in our DFT code (183 atoms): 344 s on 60 vCPUs (Intel Xeon).", "r²SCAN single point in our DFT code (182 atoms): 182 s on 60 vCPUs (Intel Xeon)."]}